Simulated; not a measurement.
{"formula": "Hf2MnFe5B2", "space_group": "P4/mbm", "property": "a calculation that gave no result", "of": {"calculation": "magnetocrystalline anisotropy", "settings": {"functional": "r2SCAN", "self-consistent": false}}, "method": {"name": "magnetocrystalline anisotropy, for the crystal as relaxed in r²SCAN", "program": "dft"}, "notes": ["The remaining notes are on the crystal's structure and ground state.", "r²SCAN puts the magnetic metals Cr, Fe and Co too low in energy beside many of their compounds, so one that has been made can seem unstable, most of all where that element is among its competing phases.", "r²SCAN can give a metal moments that are too large, or that the real one lacks, and can choose the wrong order."], "structure": {"cell": {"a": 8.62, "c": 3.168}, "sites": [["Hf", "4g", 0.1751, 0.6751, 0], ["Mn", "2a", 0, 0, 0], ["Fe", "2c", 0, 0.5, 0.5], ["Fe", "8j", 0.0661, 0.2199, 0.5], ["B", "4g", 0.3768, 0.8768, 0]], "relaxed_in": "r²SCAN", "starting_structure": "a calculated one from the Alexandria database"}, "ground_state": {"method": "r²SCAN", "program": "dft", "energy_above_hull_meV_per_atom": 179, "magnetic_order": "ferromagnetic"}, "notes_on_the_results": {"notes": ["The anisotropy is not settled, since the spins' response to spin–orbit coupling comes out unstable. An unstable response may be the method's fault, or the calculated collinear order may be no minimum."]}, "run_times": {"this_calculation": ["r²SCAN single point with force-theorem magnetic anisotropy, stopped by an error, 3 runs (20 atoms, 162 k-points, spin-polarised): 92 s to 1.9 min each on 16 vCPUs, summing to 5.3 min."]}}